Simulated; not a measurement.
{"formula": "BaAs2", "space_group": "Pc", "property": "band gap", "method": {"name": "HSE06, without phonons or spin–orbit coupling, but for the values that name the coupling", "program": "dft"}, "notes": ["HSE06's band edges were sought on its k-mesh, at points where the ground state's bands lie at or near their edges, and where its own levels pointed to a narrower gap. So a place that symmetry doesn't fix is usually taken from those bands, and is only rough.", "Coordinates of k are in the reciprocal axes of the conventional cell."], "structure": {"cell": {"a": 6.58, "b": 12.606, "c": 8.099, "beta": 127.96}, "sites": [["Ba", "2a", 0, 0.0771, 0], ["Ba", "2a", 0.2791, 0.2741, 0.5697], ["Ba", "2a", 0.5516, 0.4163, 0.2027], ["As", "2a", 0.1051, 0.4885, 0.2394], ["As", "2a", 0.4305, 0.0777, 0.9055], ["As", "2a", 0.5727, 0.1083, 0.4622], ["As", "2a", 0.7189, 0.155, 0.2526], ["As", "2a", 0.8529, 0.3439, 1.0026], ["As", "2a", 0.898, 0.3467, 0.7138]], "relaxed_in": "r²SCAN+rVV10", "starting_structure": "a measured one from the Crystallography Open Database"}, "values": {"band_gap_eV": 0.82, "gap_type": "indirect, but nearly direct", "valence_top_at": "near k = (0.38, 0, −0.12)", "conduction_bottom_at": "Γ", "least_direct_gap_eV": 0.85, "least_direct_gap_at": "Γ", "band_gap_with_spin_orbit_eV": 0.81}, "ground_state": {"method": "r²SCAN+rVV10", "program": "dft", "energy_above_hull_meV_per_atom": 0, "band_gap_eV": 0.52, "magnetic_order": "none"}, "notes_on_the_results": {"notes": ["The gap with spin–orbit coupling is HSE06's, less the 0.01 eV that the coupling takes from the gap in r²SCAN on this structure."], "on_the_method": {"known_error": "In our tests on 27 semiconductors to which it gave under 1 eV, HSE06 missed the measured gap by 0.2 eV on average."}}, "run_times": {"this_property": ["HSE06 single point with band energies (18 atoms, 32 k-points, bands at 5 k-points): 65 s on 32 vCPUs (AMD EPYC).", "r²SCAN single point (18 atoms, 18 k-points): 29 s on 4 vCPUs (AMD EPYC).", "r²SCAN single point (18 atoms, 80 k-points): 26 s on 16 vCPUs (AMD EPYC).", "r²SCAN single point with band energies, 2 runs (18 atoms, 48 k-points): 47 s (bands at 21 k-points) and 56 s (bands at 108 k-points) on 16 vCPUs (AMD EPYC).", "r²SCAN+SOC single point with band energies (18 atoms, 32 k-points, with a search for the band edges over many further k-points): 3.5 min on 16 vCPUs (AMD EPYC).", "Together these used 2.1 vCPU-hours.", "Of these, the runs added for a study of the band edges with spin–orbit coupling (methods run: r²SCAN, r²SCAN+SOC) used 93 vCPU-minutes.", "A calculation may also rest on runs that weren't added for it."]}}